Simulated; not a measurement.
{"series": "Rh adatoms at steps of Al", "what_changes": "the step", "about": "These values are gathered from the members' own records, and the series may have further members that aren't given here. A pair of members is compared in the methods that have both. The methods disagree on it if two put it in opposite orders, each by more than any stated margin, and it's otherwise too close to tell if one is within that margin. Signs are counted likewise. A percentage is null where the mean size is within the margin. Agreement between methods doesn't show that they're right.", "quantities": [{"quantity": "energy at the step's foot, from the terrace, in eV", "methods_and_checks": ["Plane-wave PAW in the DFT code. Sites and paths were searched on a learned potential that was corrected to each member's first method, and were converged in every semilocal one, while any hybrid's values are single points. The steps lie only four to six rows apart, and wider terraces weren't tried. That, the slab's thinness and its k-mesh can each move a small value by a large part of itself. It is negative where the step's foot binds the adatom more strongly than the terrace does. It wasn't checked against measurements."], "members": [{"member": "a B step (with a triangular microfacet) of Al(111)", "note": "Its own record lists a doubt, and the adatom is only metastable on the surface.", "r²SCAN+rVV10": -1.186}, {"member": "an A step (with a square microfacet) of Al(111)", "note": "Its own record lists a doubt, and the adatom is only metastable on the surface.", "r²SCAN+rVV10": -1.27, "PBEsol": -1.273, "RPBE": -1.03}]}, {"quantity": "adsorption energy at the step's foot, in eV", "methods_and_checks": ["Plane-wave PAW in the DFT code. Sites and paths were searched on a learned potential that was corrected to each member's first method, and were converged in every semilocal one, while any hybrid's values are single points. The steps lie only four to six rows apart, and wider terraces weren't tried. That, the slab's thinness and its k-mesh can each move a small value by a large part of itself. An adsorption energy is from the clean slab and the free atom, and is negative where the atom binds. Against 26 measured adsorption energies of metal atoms, nearly all on metals, r²SCAN+rVV10's median error is 26% (0.53 eV; always guessing the measured median gives 15%), and it binds too strongly in 21. That misses our mark of 10%."], "members": [{"member": "a B step (with a triangular microfacet) of Al(111)", "note": "Its own record lists a doubt, and the adatom is only metastable on the surface.", "r²SCAN+rVV10": -6.779}, {"member": "a close-packed step of Al(100)", "note": "Its own record lists a doubt, and the adatom is only metastable on the surface.", "r²SCAN+rVV10": -6.758, "PBEsol": -7.672, "RPBE": -6.175}, {"member": "an A step (with a square microfacet) of Al(111)", "note": "Its own record lists a doubt, and the adatom is only metastable on the surface.", "r²SCAN+rVV10": -6.83, "PBEsol": -7.721, "RPBE": -6.229}], "agreement": {"margin": 0.02, "all methods": {"on_each_member's_sign": {"agree": 2, "disagree": 0}, "on_each_pair's_order": {"agree": 1, "disagree": 0}}, "PBEsol against r²SCAN+rVV10": {"on_each_member's_sign": {"agree": 2, "disagree": 0}, "on_each_pair's_order": {"agree": 1, "disagree": 0}, "mean_difference": -0.902, "mean_absolute_difference_as_percent_of_the_mean_size": 13.3, "mean_absolute_difference_in_changes_between_members_as_percent_of_their_mean_size": 31.9}, "RPBE against r²SCAN+rVV10": {"on_each_member's_sign": {"agree": 2, "disagree": 0}, "on_each_pair's_order": {"agree": 1, "disagree": 0}, "mean_difference": 0.592, "mean_absolute_difference_as_percent_of_the_mean_size": 8.7, "mean_absolute_difference_in_changes_between_members_as_percent_of_their_mean_size": 25.0}}}]}